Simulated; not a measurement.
{"formula": "Ca5Ge3O11", "space_group": "P-1", "property": "point defect", "of": {"defect": "Ca vacancy", "site": ["Ca", "2i", 0.0032, 0.0325, 0.2431]}, "method": {"name": "HSE06 supercell at one k-point, with the atoms held where r²SCAN left them after a search in PBEsol, and corrected for its size", "program": "VASP 6.6.1, with our DFT code for the band gap and the permittivities, and pydefect 0.10.1 for the correction", "known_error": "This sort of defect wasn't checked systematically, but donors' levels deeper than 0.1 eV were 0.3 eV from measured ones on average, and anion vacancies' 0.5 eV; it binds localised holes less deeply than our study in r²SCAN, by up to 2 eV in the widest gaps."}, "notes": ["VASP then ran HSE06 on six of the defect's structures and on the perfect cell, with the atoms held. Those are the states that were stable in r²SCAN or might become so, and the hybrid hasn't tested any other charge. The valence-band top is the perfect cell's highest level, moved by r²SCAN's step from its k-point to the true top, and the gap of 5.2 eV is HSE06's by our DFT code.", "Each charge's spin was chosen at a k-point that splits degenerate levels, and in PBEsol unless another came close there, so a higher one may be the true one. Only the nearest neighbours are listed, so longer bonds may be left out.", "The remaining notes are on the crystal's structure and ground state.", "The gap in r²SCAN is typically 20 to 30% too narrow, by our tests."], "caution": "Some of these results are doubtful; see the notes after them.", "values": {"host_band_gap_eV": 5.19, "stable_charges": [3, 2, 1, -2], "transition_levels": [{"charges": "+3/+2", "above_valence_band_eV": 0.17, "below_conduction_band_eV": 5.02}, {"charges": "+2/+1", "above_valence_band_eV": 1.43, "below_conduction_band_eV": 3.76}, {"charges": "+1/-2", "above_valence_band_eV": 1.5, "below_conduction_band_eV": 3.69}]}, "structure": {"cell": {"a": 6.96, "b": 6.981, "c": 11.019, "alpha": 85.45, "beta": 84.47, "gamma": 77.53}, "sites": [["Ca", "2i", 0.0032, 0.0325, 0.2431], ["Ca", "2i", 0.0747, 0.4506, 0.7536], ["Ca", "2i", 0.2887, 0.7009, 0.0044], ["Ca", "2i", 0.318, 0.6743, 0.4931], ["Ca", "2i", 0.4596, 0.0947, 0.7681], ["Ge", "2i", 0.1939, 0.1828, 0.4636], ["Ge", "2i", 0.2059, 0.2142, 0.0159], ["Ge", "2i", 0.4542, 0.4263, 0.2675], ["O", "2i", 0.0107, 0.6859, 0.8946], ["O", "2i", 0.0251, 0.7118, 0.6051], ["O", "2i", 0.1319, 0.1533, 0.8766], ["O", "2i", 0.1645, 0.1579, 0.621], ["O", "2i", 0.248, 0.5779, 0.2117], ["O", "2i", 0.2834, 0.9664, 0.3873], ["O", "2i", 0.2924, 0.9941, 0.1025], ["O", "2i", 0.3658, 0.3414, 0.4237], ["O", "2i", 0.3742, 0.3612, 0.9633], ["O", "2i", 0.3991, 0.7788, 0.7956], ["O", "2i", 0.4085, 0.4274, 0.6696]], "relaxed_in": "r²SCAN", "starting_structure": "a measured one from the Crystallography Open Database"}, "ground_state": {"method": "r²SCAN", "program": "our DFT code", "energy_above_hull_meV_per_atom": 10, "magnetic_order": "none"}, "notes_on_the_results": {"notes": ["Charges from +4 to −2 were calculated, in a supercell of 114 atoms whose images lie 10.9 Å apart. There, at one mean-value k-point, away from Γ, VASP relaxed 58 defect structures with PBEsol, and then, with r²SCAN, the best at each charge that the defect held. A relaxation stops, often at its first step in the second functional, once it is predicted to gain under 4 meV more in the first or 8 meV in the second, and that gain is counted. One that runs out of steps may have up to 50 meV left. The size correction (after Kumagai and Oba) uses a static permittivity of 8.8 to 12.8 by axis. Of three sites it is on the one that is lowest at a charge of −2, by 0.06 and 0.54 eV in PBEsol. Its other charges were started only there, and on another site its levels may differ. Of the five sites that Ca has, only three were calculated.", "As the Fermi level rises through the gap, the defect's charge goes from +3 to +2, then +1, then −2. (+3/+2) lies 0.17 eV above the valence-band top and 5.02 eV below the conduction-band bottom. (+2/+1) lies 1.43 eV above the valence-band top and 3.76 eV below the conduction-band bottom. (+1/−2) lies 1.50 eV above the valence-band top and 3.69 eV below the conduction-band bottom. It takes more than one electron at once (negative U), and there the charge 0 lies 0.10 eV higher and −1 lies 0.10 eV higher.", "Counting from the valence-band top, the study from r²SCAN's energies, in the same gap, has (+3/+2) at 0.06 eV; (+2/−1) unsettled at 1.18 eV; (−1/−2) at 2.01 eV. That study's energy at a charge of −1 isn't plain r²SCAN's, whose self-interaction tends to spread a carrier. The trapped hole's energy is taken from its orbital, as calculated in the same structure without that carrier.", "At a charge of −2, its 6 nearest O (at first 2.31 to 2.58 Å away) move by up to 0.4 Å outwards. At a charge of +1, with one unpaired electron and 94% of the atoms' spin on two O, one O atom nearby moves 2.8 Å, into the empty site, and then has 1 O at 1.37 Å. At a charge of +2, with two unpaired electrons and 94% of the atoms' spin on two O, one O atom nearby moves 1.2 Å towards the site, and then has 1 O at 1.25 Å, while 2 other O atoms move 0.9 to 1.0 Å towards the site. At a charge of +3, with one unpaired electron and 89% of the atoms' spin on two O, one O atom nearby moves 2.8 Å, into the empty site, and then has 2 O at 1.32 to 1.45 Å.", "At a charge of +2, HSE06 leaves a force of 2.8 eV/Å, net of any in the perfect cell, on an atom, so that state might gain up to some tenths of an eV by relaxing. With self-interaction taken out, the study in r²SCAN traps a hole 2.01 eV from the valence-band top, at a charge of −1. Methods can differ by half an eV or more on such a carrier, even on one structure.", "At a charge of 0 or above, the vacancy's holes can bond the anions around it in many ways. So further starting structures brought those anions together, or moved one towards the empty site. The most promising new structures, if any, were also relaxed in r²SCAN, and count where it finds them clearly lower. A still lower one isn't ruled out. That near the valence-band top, and at so high a charge, (+3/+2) may not lie in the gap at all, given the error of the correction for the cell's size.", "In the study in r²SCAN, the last hole at a charge of +3 is bound hardly more deeply, if at all, than one that traps itself in the perfect crystal, which gains 1.06 eV with its self-interaction avoided. So it may belong or pass to the host, and that charge may not be stable. HSE06 often makes so wide a gap too narrow, by a few tenths of an eV or, in the widest, by over 2 eV, so levels may lie further from one edge or both than is given, and one just inside the true gap may be missed."]}, "run_times": {"this_property": ["Our DFT code, r²SCAN single point (38 atoms, 18 k-points): 9 s on 16 vCPUs (AMD EPYC).", "Our DFT code, HSE06 single point with band energies (38 atoms, 12 k-points, bands at 2 k-points): 4.3 min on 16 vCPUs (AMD EPYC).", "Our DFT code, r²SCAN single point with band energies (38 atoms, 48 k-points, bands at 4 k-points): 20 s on 16 vCPUs (AMD EPYC).", "Our DFT code, r²SCAN DFPT Γ-point phonons, permittivity and Born charges with their ground state (38 atoms, 18 k-points, further k-points of its own for the field's response): 2.5 min on 16 vCPUs (AMD EPYC).", "pydefect, finite-size charge corrections, 65 runs: 2 to 6 s each on 4 vCPUs, summing to 3.5 min.", "Its runs, timed or not, include those on the perfect crystal, and the semilocal search for the defect's structures."]}}